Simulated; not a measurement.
{"formula": "Li2PbGeS4", "space_group": "I-42m", "property": "relaxed structure and ground state", "method": {"name": "MS2", "program": "VASP 6.6.1", "in_general": "The crystal is relaxed with density functional theory in VASP, a plane-wave PAW code, using MS2, a meta-GGA functional, with spin. DFT starts from a learned potential's guess (PET-MAD or PET-OMat) where that lies near the starting structure, and from the starting structure too where the guess goes far. A few collinear magnetic orders are tried wherever a moment survives, and the relaxation keeps the starting symmetry unless such an order lowers it. All this is at 0 K, for perfectly ordered crystals, without zero-point energy, spin–orbit coupling, a Hubbard U or long-range dispersion forces. VASP gives the energies, forces and stresses, and our own optimiser moves the atoms and the cell, with the stress corrected for the finite cutoff. In our tests, runs on one structure settled in states up to 0.17 eV per atom apart, and volumes were up to 8% too small.", "caveats": ["Spin–orbit coupling, which is left out, may narrow this gap. In our tests on 186 insulators with lead, pooled over methods from PBE and r²SCAN to hybrids and G₀W₀, it took 0.3 eV off the gap in the median, and up to 1.4."]}, "values": {"volume_Å3_per_atom": 20.55, "density_g_per_cm3": 4.26, "formation_energy_eV_per_atom": -0.901, "band_gap_eV": 2.54, "least_direct_gap_eV": 2.58, "magnetic_order": "none"}, "structure": {"cell": {"a": 6.495, "c": 7.795}, "sites": [["Li", "4d", 0, 0.5, 0.25], ["Pb", "2a", 0, 0, 0], ["Ge", "2b", 0, 0, 0.5], ["S", "8i", 0.1974, 0.1974, 0.3378]], "relaxed_in": "MS2", "starting_structure": "a measured one from the Crystallography Open Database", "before_relaxation": {"space_group": "I-42m", "cell": {"a": 6.522, "c": 7.76}, "sites": [["Li", "4d", 0, 0.5, 0.25], ["Pb", "2a", 0, 0, 0], ["Ge", "2b", 0, 0, 0.5], ["S", "8i", 0.197, 0.197, 0.3376]]}}, "measured": ["Measured at an unlisted temperature: a = 6.522 Å and c = 7.760 Å (Aitken et al., Chemistry of Materials, 2001; COD 4002652). The relaxed volume is 0.4% smaller. In the measured cell, the relaxed fractional coordinates put every atom within 0.01 Å of its measured place."], "notes_on_the_results": {"notes": ["Relaxed Li₂PbGeS₄: space group I-42m, 8 atoms in the primitive cell, 20.55 Å³ per atom, 4.26 g/cm³", "Neighbours: Li has 4 S at 2.44 Å [LiS₄, with angles of 94 and 147°]. Pb has 8 S (4 at 3.05 and 4 at 3.20 Å) [PbS₈ triangular dodecahedron]. Ge has 4 S at 2.21 Å [GeS₄ tetrahedron]. S has 1 Ge at 2.21 Å, 2 Li at 2.44 Å and 2 Pb at 3.05 and 3.20 Å. The shortest Li–Pb distance is 3.79 Å, Li–Ge 3.79 Å, Li–Li 3.90 Å and Pb–Ge 3.90 Å.", "Formation energy: −0.901 eV per atom, from bcc Li (space group Im-3m), fcc Pb (space group Fm-3m), Ge (space group Fd-3m) and orthorhombic S₈ (space group Fddd).", "Magnetism: no moments survive from a start with parallel spins.", "Band gap (MS2): 2.54 eV, indirect, from the zone-boundary point k = (0.5, 0, 0.5) to a point near k = (0.71, 0, 0.12). The least direct gap is 2.58 eV, at a point near k = (0.7, 0, 0.16). Spin–orbit coupling, which is left out, may narrow this gap. In our tests on 186 insulators with lead, pooled over methods from PBE and r²SCAN to hybrids and G₀W₀, it took 0.3 eV off the gap in the median, and up to 1.4. Here k is in the reciprocal axes of the conventional cell."]}, "run_times": {"this_calculation": ["The learned potential PET-MAD, first guess at the structure, which DFT may not use (8 atoms): 10 s on 4 vCPUs (Intel Xeon).", "VASP, MS2 single point (8 atoms, 3×3×3 k-mesh, spin-polarised, light settings): 2.6 min on 4 vCPUs (AMD EPYC).", "The learned potential PET-OMat, finite-difference Hessian to precondition DFT's relaxation, 2 runs (8 atoms): 7 to 11 s each on 4 vCPUs.", "VASP, MS2 relaxation, 2 runs (8 atoms, 3 steps): 3.1 min (3×3×3 k-mesh) and 3.3 min (5×5×5 k-mesh) on 16 vCPUs (Intel Xeon).", "VASP, MS2 single point with band energies (8 atoms, 75 k-points, bands at 101 k-points): 3.5 min on 16 vCPUs (Intel Xeon).", "Together these used 2.9 vCPU-hours."]}}